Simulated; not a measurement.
{"formula": "Zr5TaZn4", "space_group": "P4/mmm", "property": "magnetic moments under pressure", "method": {"name": "r²SCAN, from cells of slightly less and more volume with the shape and atoms relaxed, at 0 K", "program": "dft", "known_error": "In our tests of r²SCAN on three strongly magnetic metals, the net moment's fall with pressure was within 12% of the measured one in two of them, but three times too small in YFe₂, and in 29 crystals whose d ln m/d ln V was 1 or more, another meta-GGA found no magnetic order in half, and typically differed by a factor of two in the rest."}, "notes": ["The values leave out spin–orbit coupling.", "The remaining notes are on the crystal's structure and ground state.", "The magnetic orders were compared without spin–orbit coupling, which is strong on Ta, and can change which is lowest."], "caution": "The crystal's structure or ground state is in some doubt; see the notes after the results.", "structure": {"cell": {"a": 3.331, "c": 17.027}, "sites": [["Zr", "1a", 0, 0, 0], ["Zr", "2g", 0, 0, 0.1956], ["Zr", "2g", 0, 0, 0.3931], ["Ta", "1d", 0.5, 0.5, 0.5], ["Zn", "2h", 0.5, 0.5, 0.0973], ["Zn", "2h", 0.5, 0.5, 0.2931]], "relaxed_in": "r²SCAN", "starting_structure": "a calculated one from the Alexandria database"}, "values": {"log_moment_slope_with_log_volume": 5.51, "hydrostatic_bulk_modulus_GPa": 116}, "ground_state": {"method": "r²SCAN", "program": "dft", "energy_above_hull_meV_per_atom": 40, "magnetic_order": "antiferromagnetic"}, "notes_on_the_results": {"notes": ["With 2% less and more volume (steps of 0.02 in ln V), and the shape and atoms relaxed, in the same magnetic order, the pressure changes by +2.40 and −2.23 GPa, which is a bulk modulus of 116 GPa. Each 1% of volume changes a by 0.29% and c by 0.41%.", "The integral of the spin density's size, which is 0.07 μB per atom, changes by −12.45% when squeezed and by +9.60% when stretched, so d ln m/d ln V is 5.51.", "The remaining notes are on the crystal's structure and ground state.", "Only some starts reach its moments, and DFT often gives such a metal moments that the real one lacks, so this one's may not be real."]}, "run_times": {"this_property": ["r²SCAN relaxation in a fixed cell, 5 runs (40 atoms, 121 k-points, spin-polarised): from 1.7 min (1 step) to 4.5 min (3 steps) on 16 vCPUs, summing to 16 min."]}}